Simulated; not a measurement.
{"formula": "AgZnInSe3", "space_group": "Cm", "property": "surface energy and band edges", "of": {"face": "(0 0 1)", "terminations": ["Se, with Zn at 0.43 Å beneath it as cut", "Ag, with Se at 0.31 Å beneath it as cut"]}, "method": {"name": "r²SCAN+rVV10 on a slab", "program": "dft"}, "notes": ["The cut breaks 7.0 Ag–Se (2.62 Å) and 3.5 Zn–Se (2.48 Å) bonds per nm², for the two new faces together.", "The slab's two sides differ, so its energy and stress are their means, and any pair of numbers is in the order of the terminations.", "The slab is bare and stoichiometric. A learned potential (PET-OMat) chose its cut.", "The remaining notes are on the crystal's structure and ground state.", "r²SCAN+rVV10 puts Cu's and Ag's filled d levels too high, so such a compound's gap is typically 0.6 to 1.1 eV too narrow, and can close."], "caution": "Some of these results are doubtful; see the notes after them.", "values": {"mean_surface_energy_J_per_m2": null, "ionisation_energy_eV": null, "electron_affinity_eV": null}, "structure": {"cell": {"a": 13.861, "b": 4.132, "c": 5.985, "beta": 115.6}, "sites": [["Ag", "2a", 0, 0, 0], ["Zn", "2a", 0.3405, 0, 0.3465], ["In", "2a", 0.6696, 0, 0.6629], ["Se", "2a", 0.1792, 0, 0.9424], ["Se", "2a", 0.496, 0, 0.2661], ["Se", "2a", 0.8344, 0, 0.5642]], "relaxed_in": "r²SCAN+rVV10", "starting_structure": "a calculated one, made by putting other elements into a structure from the Materials Project or the Crystallography Open Database and relaxing it with the learned potential PET-OMat", "slab": {"atoms": 24, "thickness_A": 21.6, "surface_cell": {"a": 4.13, "b": 7.23, "gamma": 73.4}}}, "ground_state": {"method": "r²SCAN+rVV10", "program": "dft", "energy_above_hull_meV_per_atom": 18, "magnetic_order": "none"}, "notes_on_the_results": {"notes": ["As cut, the slab has an electric field inside, from a polar cut or from charge that passes between its sides, and it wasn't relaxed. Another termination of this face needn't have one. Such a field tilts a slab's levels, and makes its energy depend on its thickness. So its figures are unreliable, and none is given as a value."], "on_the_method": {"known_error": "None applies, since it gives no value."}}, "run_times": {"this_property": ["The learned potential PET-OMat, first guess at the structure, which DFT may not use (6 atoms): 10 s on 4 vCPUs (Intel Xeon).", "The learned potential PET-OMat, screening and relaxations of candidate slabs, 5 runs (at most 128 atoms): from 32 s (1 face) to 3.4 min (15 faces) on 16 vCPUs (AMD EPYC), summing to 6.5 min.", "r²SCAN+rVV10 relaxation in a fixed cell (30 atoms, 8 k-points, cell with vacuum, 6 steps): 5 s on one H100 GPU.", "r²SCAN+rVV10 relaxation in a fixed cell (48 atoms, 8 k-points, cell with vacuum, 6 steps): 88 s on 16 vCPUs (AMD EPYC).", "r²SCAN+rVV10 single point, 5 runs: from 25 s (6 atoms, 204 k-points) to 78 s (30 atoms, 15 k-points, cell with vacuum) on 4 vCPUs, summing to 3.2 min.", "r²SCAN+rVV10 single point, 17 runs: from 16 s (30 atoms, 6 k-points, cell with vacuum) to 5.5 min (48 atoms, 56 k-points, cell with vacuum) on 16 vCPUs (AMD EPYC), summing to 28 min.", "r²SCAN+rVV10 single point with band energies (48 atoms, 15 k-points, bands at 22 k-points, cell with vacuum): 2.4 min on 16 vCPUs (AMD EPYC).", "r²SCAN+rVV10 single point with band energies, 2 runs (6 atoms, 135 k-points, bands at 1 k-point): 11 to 14 s each on 4 vCPUs (AMD EPYC).", "HSE06 single point with band energies (6 atoms, 135 k-points, bands at 1 k-point): 40 s on 16 vCPUs (AMD EPYC).", "HSE06 single point, 2 runs: 59 s (6 atoms, 135 k-points) and 13 min (30 atoms, 6 k-points, cell with vacuum) on 16 vCPUs (AMD EPYC).", "Together these used 14 vCPU-hours and 5 s of an H100.", "These runs were for 6 cuts of its faces together."]}}